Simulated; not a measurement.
{"material": "amorphous SiO₂/largely crystalline HfO₂ with an oxide layer of 75% Sr and 25% La", "family": "dipole layers between amorphous silica and largely crystalline hafnia", "design": {"dopant": "La", "codopant": "Sr", "share": 75}, "added_cations_1e14_per_cm2": {"La": 1.81, "Sr": 5.44}, "method": "Learned potentials made this structure. NEP89 quenched the two films, and PET-MAD relaxed them, and then, with every mass set to 25 u, melted the middle of the stack at 5000 K, held it at 3200 K for 4.5 ps, cooled it to 1400 K in 9 ps and then to 100 K, and relaxed it. r²SCAN at 500 eV (PAW, Γ point, dipole correction) then relaxed it for up to 12 steps, towards 0.12 eV/Å. Atoms tagged 0 stayed where the potentials put them, and those tagged 2 moved as one body. The undoped stacks' and crystalline oxides' values were calculated beforehand in the DFT code, with the same PAW files. A threshold shift is the vacuum step of a blank, which is the same stack with a layer of HfO₂, less this stack's.", "check_against_measurements": "This method missed its check: for six elements, differences between mean shifts were 0.32 V off, where 0.25 was allowed and predicting no change gives 0.44. That supports a large change's direction, and not its size. The other quantities are unchecked. Measured with Sr alone, in other stacks: the most negative of five caps of unknown dose (Kirsch et al., Applied Physics Letters, 2008), whose shifts were 0.25 to 0.6 V in size (Sivasubramani et al., VLSI Symposium 2007).", "limits": "There is no silicon channel, gate metal or fixed charge, and the layer was put at the interface by hand. The potentials have no explicit long-range electrostatics. PET-MAD's energies favour large dipoles more than r²SCAN's do, so it probably exaggerates differences between layers. The slab's free faces can set its gap. The melt's height is fixed by an assumed volume for each oxide, which the added thickness mostly repeats.", "note": "This is one small glass. Its step scatters from glass to glass by 0.6 to 1.2 V, depending on the layer, so only the mean of many is a prediction. A state's shares are as the DFT code divides it among the atoms, and another division would give other shares.", "zero_of_the_shifts": "The blank only adds HfO₂ to HfO₂, which should shift nothing, yet its vacuum step lies 0.26 ± 0.05 V from that of the stack with no layer, for an unknown cause. So the zero of these shifts is unsure by about that much, and those from the blank were mostly more negative than the measured ones.", "threshold_shift_of_all_cells_V": {"mean": -1.017, "standard_error": 0.077, "cells": 128, "mean_from_the_stack_with_no_layer": -0.752}, "r2SCAN": {"vacuum_step_hafnia_less_silica_eV": -0.926, "slab_gap_eV": 3.587, "highest_filled_state_shares": {"O": 0.95, "Si": 0.01, "Hf": 0.02, "La": 0.0, "Sr": 0.02}, "lowest_empty_state_shares": {"O": 0.53, "Si": 0.44, "Hf": 0.0, "La": 0.0, "Sr": 0.02}, "threshold_shift_V": -0.718, "largest_force_left_eV_per_angstrom": 0.307, "dopants": {"La": {"effective_coordination_number": 5.29, "oxygen_bond_angstrom": 2.415, "share_of_its_oxygens_on_Si": 0.36, "share_of_its_oxygens_on_Hf": 0.73}, "Sr": {"effective_coordination_number": 4.68, "oxygen_bond_angstrom": 2.478, "share_of_its_oxygens_on_Si": 0.5, "share_of_its_oxygens_on_Hf": 0.59}}, "Si_O_Si_bridges": 42, "oxygens_on_one_Si": 11, "O_O_bonds": 0}, "structure_from_the_learned_potentials": {"cell_angstrom": [10.5, 10.5, 29.0], "elements": "O O O O O O Si Si Si O O O Si O Si Si Si Si O O O O O Si O O O Si O O Si O O O Si O O O Si O O Si O O O O O Si Si O Si O O O O O Si O O Si O Si O Si Si Si O O Si O O O O Hf Hf O Hf Hf O O Hf O O O Hf O O O O O O O Hf O Hf O O O O O Hf Hf O O O Hf Hf Hf O Hf O Hf O O O Hf O Hf O O O O O Hf O O O O O Hf O O Hf O Hf O O O Hf O O Hf Hf O O La Sr O O Sr Sr O O Sr O Sr O O Sr O La", "tags": "11001100000011010001100001110101101101101100000100001011100001010101011112222112122221212122212121222122211211112112121221211112221211111111221211111111111111111", "positions_angstrom": [[3.426, 7.022, 13.468], [2.818, 5.037, 10.375], [2.245, 6.961, 5.868], [9.739, 0.756, 5.081], [9.953, 1.44, 9.855], [7.834, 10.217, 9.372], [4.377, 3.445, 6.649], [8.325, 4.834, 6.429], [2.793, 5.748, 6.796], [3.972, 4.904, 6.017], [1.731, 2.239, 8.719], [9.006, 8.667, 5.409], [4.991, 10.055, 12.018], [5.366, 10.494, 10.468], [6.05, 4.673, 8.657], [9.328, 10.45, 10.104], [5.438, 9.182, 6.485], [8.047, 7.608, 6.206], [8.058, 1.578, 6.852], [0.617, 5.899, 11.922], [3.625, 7.45, 10.728], [2.16, 9.079, 7.618], [0.265, 2.458, 6.658], [9.608, 6.411, 8.44], [4.755, 3.789, 8.209], [7.208, 4.14, 9.729], [5.501, 8.505, 12.309], [9.34, 9.372, 13.04], [3.973, 8.956, 5.81], [5.304, 0.882, 12.848], [6.451, 1.424, 6.729], [8.388, 5.351, 11.996], [4.45, 5.525, 16.97], [10.213, 9.863, 7.288], [9.64, 6.455, 11.596], [9.352, 6.336, 10.011], [1.187, 9.284, 5.21], [5.356, 5.821, 9.593], [1.581, 4.642, 11.456], [9.506, 5.06, 7.542], [9.344, 7.787, 12.399], [3.885, 7.966, 12.301], [5.422, 9.258, 8.128], [1.712, 4.614, 7.268], [3.032, 2.526, 6.535], [6.487, 8.022, 6.079], [5.645, 2.652, 6.017], [3.719, 6.236, 9.693], [9.346, 2.083, 5.991], [3.34, 6.514, 8.108], [2.411, 8.58, 6.082], [6.914, 4.845, 7.276], [9.101, 10.274, 11.68], [8.411, 7.38, 7.815], [0.063, 9.423, 9.678], [0.23, 9.76, 13.766], [0.917, 2.141, 10.155], [0.404, 7.352, 8.211], [8.251, 6.157, 5.492], [1.647, 2.975, 7.29], [6.047, 0.08, 5.926], [4.101, 0.043, 16.686], [5.942, 1.275, 8.262], [7.143, 4.707, 11.218], [10.173, 9.781, 5.667], [6.205, 10.368, 9.096], [8.738, 3.546, 5.508], [0.56, 3.701, 10.593], [0.667, 8.96, 8.232], [5.988, 4.288, 12.145], [3.401, 9.585, 12.247], [2.267, 3.963, 12.728], [1.734, 4.689, 17.694], [1.993, 4.342, 22.387], [8.99, 4.336, 22.393], [0.241, 0.201, 22.095], [0.246, 6.926, 23.488], [6.866, 8.004, 19.796], [2.245, 7.258, 19.065], [7.244, 5.451, 22.108], [0.318, 8.191, 19.556], [7.244, 0.202, 22.102], [5.496, 5.782, 23.919], [0.226, 2.922, 21.904], [3.742, 1.673, 23.488], [0.377, 10.108, 18.518], [1.991, 0.533, 23.905], [5.555, 4.27, 20.261], [5.49, 2.97, 23.872], [7.455, 6.372, 18.803], [2.001, 8.226, 23.851], [3.76, 8.175, 21.9], [0.238, 1.674, 23.487], [9.111, 0.983, 19.807], [3.751, 6.928, 23.487], [3.894, 9.382, 17.838], [8.997, 8.223, 23.865], [3.809, 3.456, 18.433], [1.997, 5.786, 23.911], [1.985, 2.972, 23.854], [5.497, 9.588, 22.383], [0.617, 1.018, 19.908], [8.993, 0.528, 23.913], [3.746, 0.202, 22.093], [5.501, 8.224, 23.863], [0.307, 4.482, 19.228], [8.732, 10.166, 18.374], [5.496, 4.337, 22.396], [7.7, 6.505, 15.891], [3.668, 8.623, 19.66], [2.52, 1.395, 19.205], [7.303, 4.472, 19.318], [5.488, 0.527, 23.911], [8.504, 0.87, 16.817], [6.725, 3.321, 17.856], [7.24, 1.674, 23.495], [8.901, 8.845, 20.18], [8.992, 9.587, 22.386], [10.246, 6.379, 19.064], [8.999, 5.78, 23.917], [3.75, 2.923, 21.907], [0.681, 2.329, 15.892], [3.748, 5.45, 22.103], [9.386, 2.659, 16.573], [8.588, 2.854, 14.851], [9.028, 4.188, 20.282], [6.995, 9.145, 18.217], [8.984, 2.971, 23.871], [7.238, 2.921, 21.91], [1.995, 9.592, 22.38], [2.59, 0.469, 16.2], [0.243, 5.448, 22.102], [3.375, 5.415, 18.778], [4.91, 7.067, 19.377], [2.186, 2.426, 17.304], [2.037, 4.582, 20.264], [9.616, 8.375, 17.648], [0.289, 6.653, 15.76], [5.013, 3.523, 16.646], [0.356, 2.518, 18.516], [0.24, 8.173, 21.902], [7.249, 6.928, 23.494], [9.301, 6.464, 16.997], [7.25, 8.172, 21.905], [1.867, 9.537, 20.353], [6.858, 0.922, 14.796], [1.678, 1.262, 13.767], [5.105, 9.923, 15.594], [8.093, 9.642, 14.0], [4.131, 2.694, 11.576], [0.834, 9.049, 15.992], [3.2, 3.224, 15.778], [5.43, 9.547, 20.311], [7.391, 4.804, 14.324], [9.278, 4.456, 17.556], [2.248, 5.359, 14.931], [1.888, 1.543, 11.263], [4.768, 1.407, 17.307], [5.736, 7.701, 16.559], [5.874, 3.127, 14.963], [4.67, 1.891, 19.8]]}, "structure_after_r2SCAN": {"cell_angstrom": [10.5, 10.5, 29.0], "elements": "O O O O O O Si Si Si O O O Si O Si Si Si Si O O O O O Si O O O Si O O Si O O O Si O O O Si O O Si O O O O O Si Si O Si O O O O O Si O O Si O Si O Si Si Si O O Si O O O O Hf Hf O Hf Hf O O Hf O O O Hf O O O O O O O Hf O Hf O O O O O Hf Hf O O O Hf Hf Hf O Hf O Hf O O O Hf O Hf O O O O O Hf O O O O O Hf O O Hf O Hf O O O Hf O O Hf Hf O O La Sr O O Sr Sr O O Sr O Sr O O Sr O La", "tags": "11001100000011010001100001110101101101101100000100001011100001010101011112222112122221212122212121222122211211112112121221211112221211111111221211111111111111111", "positions_angstrom": [[3.37, 6.954, 13.579], [2.872, 4.932, 10.271], [2.245, 6.961, 5.868], [9.739, 0.756, 5.081], [9.961, 1.408, 9.926], [7.837, 10.231, 9.361], [4.377, 3.445, 6.649], [8.325, 4.834, 6.429], [2.793, 5.748, 6.796], [3.972, 4.904, 6.017], [1.731, 2.239, 8.719], [9.006, 8.667, 5.409], [4.898, 9.903, 11.941], [5.356, 10.346, 10.443], [6.05, 4.673, 8.657], [9.32, 10.423, 10.114], [5.438, 9.182, 6.485], [8.047, 7.608, 6.206], [8.058, 1.578, 6.852], [0.73, 5.974, 11.682], [3.538, 7.314, 10.785], [2.16, 9.079, 7.618], [0.265, 2.458, 6.658], [9.608, 6.411, 8.44], [4.755, 3.789, 8.209], [7.225, 4.084, 9.67], [5.401, 8.366, 12.281], [9.206, 9.107, 12.96], [3.973, 8.956, 5.81], [5.274, 0.656, 12.842], [6.451, 1.424, 6.729], [8.622, 5.027, 11.944], [4.213, 5.008, 16.63], [10.213, 9.863, 7.288], [9.674, 6.302, 11.519], [9.225, 6.281, 9.97], [1.187, 9.284, 5.21], [5.385, 5.858, 9.542], [1.635, 4.63, 11.337], [9.506, 5.06, 7.542], [9.204, 7.575, 12.305], [3.802, 7.842, 12.345], [5.422, 9.258, 8.128], [1.712, 4.614, 7.268], [3.032, 2.526, 6.535], [6.487, 8.022, 6.079], [5.645, 2.652, 6.017], [3.741, 6.18, 9.674], [9.346, 2.083, 5.991], [3.34, 6.514, 8.108], [2.411, 8.58, 6.082], [6.914, 4.845, 7.276], [9.061, 10.132, 11.676], [8.411, 7.38, 7.815], [0.066, 9.414, 9.675], [0.099, 9.38, 13.704], [0.947, 2.121, 10.162], [0.404, 7.352, 8.211], [8.251, 6.157, 5.492], [1.647, 2.975, 7.29], [6.047, 0.08, 5.926], [3.931, -0.479, 16.357], [5.942, 1.275, 8.262], [7.289, 4.6, 11.16], [10.173, 9.781, 5.667], [6.203, 10.362, 9.088], [8.738, 3.546, 5.508], [0.571, 3.684, 10.549], [0.667, 8.96, 8.232], [6.098, 4.369, 12.095], [3.3, 9.458, 12.227], [2.198, 4.057, 12.704], [1.569, 4.119, 17.346], [1.823, 3.654, 22.005], [8.82, 3.648, 22.011], [0.071, -0.487, 21.714], [0.077, 6.238, 23.107], [6.689, 7.384, 19.401], [2.087, 6.651, 18.634], [7.074, 4.763, 21.726], [0.161, 7.638, 19.237], [7.074, -0.486, 21.72], [5.326, 5.094, 23.538], [0.056, 2.234, 21.522], [3.573, 0.985, 23.106], [0.191, 9.596, 18.264], [1.821, -0.155, 23.524], [5.376, 3.602, 19.866], [5.32, 2.282, 23.491], [7.325, 5.732, 18.508], [1.832, 7.538, 23.47], [3.59, 7.487, 21.518], [0.068, 0.986, 23.106], [8.901, 0.44, 19.506], [3.581, 6.24, 23.106], [3.736, 8.84, 17.492], [8.827, 7.535, 23.484], [3.652, 2.888, 18.034], [1.827, 5.098, 23.53], [1.815, 2.284, 23.472], [5.327, 8.899, 22.002], [0.383, 0.548, 19.611], [8.823, -0.16, 23.531], [3.576, -0.486, 21.712], [5.331, 7.536, 23.481], [0.137, 3.96, 18.871], [8.568, 9.582, 18.08], [5.326, 3.649, 22.014], [7.464, 6.059, 15.654], [3.502, 7.995, 19.284], [2.313, 0.852, 18.848], [7.146, 3.838, 18.958], [5.318, -0.161, 23.529], [8.393, 0.347, 16.589], [6.595, 2.798, 17.402], [7.07, 0.986, 23.113], [8.72, 8.268, 19.842], [8.822, 8.899, 22.004], [10.062, 5.836, 18.768], [8.83, 5.092, 23.535], [3.581, 2.235, 21.525], [0.541, 1.878, 15.547], [3.578, 4.762, 21.721], [9.275, 2.112, 16.308], [8.401, 2.22, 14.611], [8.875, 3.546, 19.902], [6.857, 8.504, 17.819], [8.814, 2.283, 23.489], [7.069, 2.232, 21.528], [1.825, 8.903, 21.998], [2.41, -0.016, 15.966], [0.073, 4.76, 21.72], [3.25, 4.843, 18.501], [4.738, 6.41, 19.048], [2.01, 1.92, 16.969], [1.874, 3.964, 19.898], [9.517, 7.848, 17.353], [0.006, 6.113, 15.464], [4.849, 3.075, 16.278], [0.153, 1.981, 18.165], [0.071, 7.485, 21.521], [7.079, 6.239, 23.113], [9.056, 5.98, 16.748], [7.08, 7.484, 21.523], [1.753, 8.876, 19.982], [6.715, 0.457, 14.744], [1.625, 0.69, 13.522], [4.844, 9.408, 15.201], [7.935, 9.274, 13.9], [4.258, 2.832, 12.569], [0.794, 8.469, 15.768], [3.083, 2.642, 15.367], [5.26, 8.908, 19.924], [7.537, 4.312, 14.161], [9.112, 3.941, 17.202], [2.056, 4.984, 14.912], [1.88, 1.518, 11.29], [4.712, 0.855, 16.913], [5.43, 7.19, 15.962], [5.67, 2.916, 14.53], [4.476, 1.262, 19.428]]}, "run_times": ["melt and quench of 2 cells with the learned potential PET-MAD, 64 runs (161 atoms): 2,054 to 5,359 s each on 4 vCPUs (AMD EPYC, Intel Xeon).", "r²SCAN relaxation, 128 runs (161 atoms): 134 to 1,491 s each on 16 vCPUs (AMD EPYC, Intel Xeon).", "HSE06 single point, 4 runs (161 atoms): 350 to 534 s each on 16 vCPUs (AMD EPYC)."]}